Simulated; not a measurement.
{"property": "capture of carriers at a defect's level", "host": "β-Ga₂O₃", "formula": "Ga2O3", "space_group": "C2/m", "defect": "Hg on a site of Ga", "symbol": "Hg_Ga", "level": "(0/-1)", "lies_on": "site 2 of Ga's 2 kinds (6 O at a mean 2.00 Å in the crystal)", "series": ["Capture at the levels of Hg_Ga in β-Ga₂O₃", "Capture at the (0/-1) level of Hg_Ga in β-Ga₂O₃, alone and with a neighbouring defect", "Capture at the (0/-1) level of defects on a site of Ga in β-Ga₂O₃", "Capture at the (0/-1) level of Hg on a cation's site, in several hosts"], "method": "Every value is calculated by DFT, and not measured, in our plane-wave PAW DFT code. Each is under its method's name: the screened hybrid HSE06; DD-r²SCAN, which is r²SCAN with a share of 1/ε∞ = 0.265 of unscreened exact exchange; the middle-range hybrid HISS; or plain r²SCAN, whose gap is too narrow. The cell has 170 sites, on r²SCAN's lattice, with one mean-value k-point and smooth cutoffs centred on 510 eV (HSE06 and HISS) and 540 eV (DD-r²SCAN and r²SCAN). Each charge's start came from a search of many sites, shapes and spins in r²SCAN and HSE06. HSE06 relaxed those starts. To find two states that a downhill path joins, one charge's structure is then given the other charge and relaxed. Each method relaxed both states at those spins, and followed each along the line through the minima, with closed shells kept unpolarised. Lower electronic states were searched for at both minima's structures, and not at the other points. The points take a looser SCF tolerance than the default, which moved a test's energy by under 0.2 meV. Where the carrier leaves its orbital on the defect, the difference of the two curves is extended as a straight line. Levels have Kumagai and Oba's correction (Phys. Rev. B 89, 195205), and count from that method's own band edges. The ions beyond the cell are added, as a second vibration that a point charge displaces, to the relaxation energies, Huang–Rhys factors, light, barriers and cross-sections. Cross-sections follow Alkauskas, Yan and Van de Walle (Phys. Rev. B 90, 075202), on each method's anharmonic curves. All take HSE06's electron–phonon coupling with the bands within 26 meV of the edge, uncorrected for the cell's charge, and a point charge's Sommerfeld factor at HSE06's harmonic mean mass. That analysis is by our own code. There is no spin–orbit coupling, dispersion term, vibrational entropy or narrowing of the gap by vibrations.", "lab_check": {"result": "This kind missed most of the marks that were set before it was compared with measurements. Only its levels passed. The figures are HSE06's, mostly for Si, Ge and GaN, and no gate oxide or silicon nitride was checked.", "levels": "Passed in HSE06 and DD-r²SCAN, and missed in the other two. 55 of 57 were found, and missed by 0.13 eV on average (10% of the gap), and by up to 0.67. DD-r²SCAN's missed by 0.13, HISS's by 0.18 and r²SCAN's by 0.28. Differences within a host missed by 0.14 eV, which is 90% of their mean size, though those over 0.2 eV had the right sign in 93% of pairs. The only three in oxides (Ga₂O₃ and ZnO) were all about 0.4 eV too shallow (34 to 71% of their depth). HSE06's gaps of GaN and AlN are 8% too narrow, and the other hybrids' 5 to 16% too wide. Oxides' gaps may be further off.", "relaxation_energies": "Missed. 20 were too large by 0.17 eV on average (53% of the measured mean), as an offset and not a factor, and the other hybrids' were larger still. In GaN about 0.07 eV of that comes from how the measured ones are defined. Changes within a host were good to 28%, and those over 0.1 eV had the right sign in 96% of pairs. Ten phonon energies were 37% too low, largely as they leave out the ions beyond the cell.", "light": "Missed. All 16 energies were too low, by 0.45 eV on average (17%; DD-r²SCAN's missed by 12% and HISS's by 11%) and by up to 1.3 in ZnO, though changes over 0.2 eV within a host all had the right sign. Ten widths in GaN were within 11% on average, but their order was unreliable.", "cross_sections": "Missed badly. 30 of 44 got a value. The 16 that release under three times their relaxation energy were off by a median factor of 10, and by up to 10⁵. The other 14 were off by a median factor of about 6,000, and by up to 10¹⁰ or more, nearly all too low, as were all 7 at attractive centres.", "barriers": "Missed. The cross-sections' own had a value for only 11, which missed by 0.02 eV on average, or as much as their size. Of the 16 classical barriers on the curves, 8 were under 0.1 eV, and the rest were 0.12 to 2.3 eV. So a high barrier or a small cross-section here doesn't show that the real capture is slow."}, "known_error": "A random sample, of 69 levels of 25 defects, was repeated in HSE06 in a cell about twice as large, at one k-point. In gaps over 2 eV the levels moved by 0.3% of the gap on average, the relaxation energies by 1.5% of their mean and the barriers by 5% of theirs. In narrower gaps those were 1.3%, 7% and 27%, the last mostly in a few cases. Cross-sections typically moved under twofold, but at worst by over 10⁵ (in Ge). By the later, fuller set of those repeats, about one in nine distances between the minima, and one in seven Huang–Rhys factors, moved by 10% or more. Searching 26 crossings in all coordinates changed their barriers by about 20% of their mean, and lowered 5 by over 0.1 eV. In a small cell, VASP's HSE06 repeated 172 sums of the two relaxation energies to 0.3% of their mean in the wider gaps, and to 0.5% in the narrower. In one more it ended in another electronic state, and was 55% higher. A barrier that rests on an extended curve is rough. Searching 47 defects again, with three times the random moves, found a state that was over 0.1 eV lower at 5 of their 154 stable charges (3%), all in oxides.", "definitions": "Q is the mass-weighted distance along the straight line from the higher charge's minimum (x = 0) to the lower's (x = 1). A charge's relaxation energy is its energy at the other's structure above its own minimum. Its phonon energy is from the cell's curvature along Q about that minimum, and its Huang–Rhys factor counts the phonons in its relaxation. A barrier on the curves is the least classical energy at which the two states meet, with the carrier at its band's edge. Tunnelling or a crossing off the line can make a real activation energy far lower, and a repulsive centre's field adds to it. Marcus's is (released − λ)²/4λ, for the mean relaxation energy λ, where the two are within twofold. A capture is inverted if it releases more than the final charge's relaxation energy. Light's energies are vertical ones, between the level and that band's edge. They're given where they lie in the gap and both charges keep the carrier on the defect, and don't show that it glows. A width is at half height, for a Gaussian. It takes one vibration along the line for all those in the cell, and so is narrower than they would give wherever soft and stiff ones both take part. A cross-section is for direct capture by many phonons alone, into one final structure, and is the coefficient over √(3kT/m), with the density-of-states mass. It leaves out capture through excited or hydrogen-like states, other vibrations, Auger capture and light, so a real one can be far larger. The carrier is taken to be in its band, though many oxides trap holes by themselves. A host's atom between the sites, with an empty site beside it, has sometimes just swung aside by about 1 Å, with its bonds whole. A small v is a vacancy.", "notes_with_values_in_HSE06_unless_they_name_another_method": ["In this host HSE06 traps a hole with no defect, about 0.24 eV from its band's edge. So a defect binds one only by as much as its level is deeper than that."], "band_gap_eV": {"HSE06": 4.21, "DD-r²SCAN": 5.54, "HISS": 5.39, "r²SCAN": 3.02}, "level_above_valence_band_eV": {"HSE06": 1.63, "DD-r²SCAN": 2.21, "HISS": 2.08, "r²SCAN": 1.02}, "distance_between_the_minima_u½Å": {"HSE06": 3.15, "DD-r²SCAN": 3.13, "HISS": 3.25, "r²SCAN": 2.93}, "longest_move_of_an_atom_Å": {"HSE06": 0.19, "DD-r²SCAN": 0.2, "HISS": 0.21, "r²SCAN": 0.16}, "part_of_each_relaxation_energy_from_ions_beyond_the_cell_eV": 0.3, "states": [{"charge": 0, "net_spin_μB": 1, "structure_in_HSE06": "One Hg lies on a 6-fold site of Ga, with 6 O at 2.09 to 2.40 Å.", "relaxation_energy_eV": {"HSE06": 0.92, "DD-r²SCAN": 0.99, "HISS": 1.07, "r²SCAN": 0.75}, "phonon_energy_meV": {"HSE06": 25, "DD-r²SCAN": 26, "HISS": 27, "r²SCAN": 23}, "Huang_Rhys_factor": {"HSE06": 29.0, "DD-r²SCAN": 30.0, "HISS": 32.0, "r²SCAN": 24.0}}, {"charge": -1, "net_spin_μB": 0, "structure_in_HSE06": "One Hg lies on a 6-fold site of Ga, with 6 O at 2.18 to 2.44 Å.", "relaxation_energy_eV": {"HSE06": 1.05, "DD-r²SCAN": 1.12, "HISS": 1.21, "r²SCAN": 0.89}, "phonon_energy_meV": {"HSE06": 24, "DD-r²SCAN": 26, "HISS": 26, "r²SCAN": 24}, "Huang_Rhys_factor": {"HSE06": 34.0, "DD-r²SCAN": 36.0, "HISS": 39.0, "r²SCAN": 29.0}}], "electron_capture": {"reaction": "Hg_Ga(0) + e⁻ → Hg_Ga(-1)", "centre": "neutral", "energy_released_eV": {"HSE06": 2.58, "DD-r²SCAN": 3.33, "HISS": 3.31, "r²SCAN": 2.0}, "Marcus's_barrier_eV": {"HSE06": 0.65, "DD-r²SCAN": 1.24, "HISS": 1.04, "r²SCAN": 0.42}, "emitted_light_eV": {"HSE06": 1.53, "DD-r²SCAN": 2.22, "HISS": 2.1, "r²SCAN": 1.11}, "its_width_at_0_K_eV": {"HSE06": 0.49, "DD-r²SCAN": 0.51, "HISS": 0.53, "r²SCAN": 0.47}, "absorbed_light_that_frees_the_carrier_eV": {"HSE06": 3.5, "DD-r²SCAN": 4.32, "HISS": 4.38, "r²SCAN": 2.75}, "doubts_on_the_cross_section": "With the coupling at Hg_Ga(0) instead, HSE06 gives 2.3e-22 cm².", "direct_multiphonon_cross_section_at_300_K_cm²": {"HSE06": 1.8e-20, "DD-r²SCAN": "under 1e-24", "HISS": 7.9e-24, "r²SCAN": 2.7e-18}, "in_HSE06": {"coupling_eV_per_u½Å": 0.023, "coupling_taken_at": "Hg_Ga(-1)", "Sommerfeld_factor_at_300_K": 1.0, "coefficient_at_300_K_cm³_per_s": 4.1e-13, "cross_section_cm²": {"150 K": 1.4e-21, "450 K": 1.8e-19}, "its_activation_energy_near_300_K_eV": 0.13}}, "hole_capture": {"reaction": "Hg_Ga(-1) + h⁺ → Hg_Ga(0)", "centre": "attractive", "energy_released_eV": {"HSE06": 1.63, "DD-r²SCAN": 2.21, "HISS": 2.08, "r²SCAN": 1.02}, "barrier_rests_on_an_extended_curve_in": "HSE06, DD-r²SCAN, HISS and r²SCAN", "barrier_on_the_curves_eV": {"r²SCAN": 0.03}, "Marcus's_barrier_eV": {"HSE06": 0.11, "DD-r²SCAN": 0.32, "HISS": 0.2, "r²SCAN": 0.01}, "emitted_light_eV": {"HSE06": 0.71, "DD-r²SCAN": 1.22, "HISS": 1.01, "r²SCAN": 0.27}, "its_width_at_0_K_eV": {"HSE06": 0.44, "DD-r²SCAN": 0.45, "HISS": 0.46}, "absorbed_light_that_frees_the_carrier_eV": {"HSE06": 2.67, "DD-r²SCAN": 3.33, "HISS": 3.29, "r²SCAN": 1.91}, "doubts_on_the_cross_section": "An attractive centre often captures much faster through its hydrogen-like states. A value over 1.1e-14 cm² passes what s-wave scattering allows at 300 K, so it only shows that the capture is very fast.", "direct_multiphonon_cross_section_at_300_K_cm²": {"HSE06": 1.7e-15, "DD-r²SCAN": 3.5e-18, "HISS": 9.1e-17, "r²SCAN": 3.9e-14}, "its_range_among_the_hybrids_in_decades": 2.7, "in_HSE06": {"coupling_eV_per_u½Å": 0.0077, "coupling_taken_at": "Hg_Ga(0)", "Sommerfeld_factor_at_300_K": 28.0, "coefficient_at_300_K_cm³_per_s": 1.1e-08, "cross_section_cm²": {"150 K": 1.4e-15, "450 K": 2.6e-15}, "its_activation_energy_near_300_K_eV": 0.02}}, "agreement_between_methods": {"the_level_lies": {"in the gap's lower half": "HSE06, DD-r²SCAN, HISS and r²SCAN"}, "the_lower_barrier_on_the_curves_is": {"the hole's": "HSE06, DD-r²SCAN, HISS and r²SCAN"}, "the_electron's_capture_is": {"inverted": "HSE06, DD-r²SCAN, HISS and r²SCAN"}, "the_hole's_capture_is": {"inverted": "HSE06, DD-r²SCAN, HISS and r²SCAN"}, "range_of_λ_among_the_hybrids_as_percent_of_its_mean": 15}, "atoms_in_HSE06": {"orbital_that_takes_the_carrier": "By Löwdin's projections at x = 0.5 and one k-point, which can make like atoms differ, it has 23% on Hg1 (mostly d), 21% on O2 (mostly p), 19% on O3 (mostly p), 14% on O1 (mostly p) and 11% on O4 (mostly p), and 1% on the half of the atoms that is furthest from the defect.", "bonds_and_near_distances_that_change_most_Å_from_0_to_-1": ["O4–Hg1 2.223 → 2.431", "O2–O3 3.02 → 3.22", "O3–Hg1 2.142 → 2.321", "O3–Ga3 2.129 → 2.021", "O1–Hg1 2.086 → 2.181", "Ga1–O4 2.102 → 2.013", "O3–Ga2 2.105 → 2.022"], "columns": "atom | place at x = 0, in Å from the defect's middle | move to x = 1, in Å | moments at x = 0 and 1, in μB | Bader charges likewise", "nearest_atoms": ["Hg1 | 0.00 0.00 0.00 | 0.01 -0.02 -0.17 | 0.27 0.00 | 1.35 1.12", "O1 | -2.06 -0.01 -0.36 | -0.11 0.00 0.06 | 0.13 0.00 | -1.22 -1.29", "O2 | 0.43 -1.73 -1.17 | 0.10 -0.14 -0.08 | 0.21 0.00 | -1.16 -1.28", "O3 | 2.00 -0.03 0.77 | 0.09 0.01 0.10 | 0.20 0.00 | -1.19 -1.31", "O4 | -0.13 1.64 1.50 | 0.01 0.08 0.04 | 0.14 0.00 | -1.23 -1.32", "O5 | 0.52 1.81 -1.25 | 0.01 0.02 0.00 | -0.01 0.00 | -1.30 -1.28", "O6 | -0.12 -1.78 1.59 | 0.00 0.04 -0.05 | -0.01 0.00 | -1.32 -1.32", "Ga1 | 0.03 3.11 0.01 | -0.02 -0.03 0.05 | 0.00 0.00 | 2.05 2.05", "Ga2 | 1.76 1.53 2.17 | -0.02 -0.03 -0.02 | 0.00 0.00 | 2.05 2.05", "Ga3 | 1.74 -1.59 2.20 | 0.01 0.05 -0.04 | 0.00 0.00 | 2.05 2.05"]}, "curves_in_HSE06": {"columns": "x | Q in u½Å | the cell's energy in eV above its own minimum, of Hg_Ga(0) | of Hg_Ga(-1). Brackets mark a point that the curve leaves out, as one charge's electrons are changing their state there or before it, and a dash one that wasn't obtained.", "points": ["-1.68 | -5.29 | 2.625 | (5.959)", "-1.27 | -4.01 | 1.423 | 4.206", "-0.87 | -2.74 | 0.624 | 2.768", "-0.45 | -1.42 | 0.158 | 1.625", "0.00 | 0.00 | 0.000 | 0.749", "0.25 | 0.79 | 0.044 | 0.415", "0.50 | 1.57 | 0.168 | 0.182", "0.75 | 2.36 | 0.365 | 0.045", "1.00 | 3.15 | 0.623 | 0.000", "1.44 | 4.53 | (1.121) | 0.135", "1.93 | 6.08 | – | 0.593", "2.44 | 7.69 | – | 1.393", "2.99 | 9.40 | – | 2.593"]}, "host_crystal": {"primitive_cell_Å": ["0.0000 3.0398 0.0000", "-1.3888 0.0000 5.6410", "6.1283 -1.5199 0.0022"], "supercell_matrix": [[-2, -2, -1], [-4, 1, 0], [1, -1, -2]], "nearest_image_Å": 12.6, "means_over_directions_in_r²SCAN": {"optical_permittivity": 3.78, "static_permittivity": 11.0, "mean_longitudinal_optical_phonon_meV": 80}, "masses_of_one_band_and_valley_in_HSE06": {"electron": {"density_of_states": 0.27, "harmonic_mean": 0.27}, "hole": {"density_of_states": 3.7, "harmonic_mean": 3.6}}}, "run_times": ["HSE06 relaxation and search for lower electronic states in our DFT code, 3 runs (170 atoms): 22 to 32 s each on one H100.", "HSE06 in our DFT code: both charges' relaxations, the points of both curves, and the searches for lower electronic states (170 atoms): 192 s on one H100.", "HSE06 relaxation of the perfect supercell, and band edges in the primitive cell, in our DFT code (170 atoms): 19 s on one H200.", "HSE06 electron–phonon couplings with the band edges in our DFT code (170 atoms): 171 s on one H100.", "DD-r²SCAN in our DFT code: both charges' relaxations, the points of both curves, and the searches for lower electronic states (170 atoms): 250 s on one H100.", "DD-r²SCAN relaxation of the perfect supercell, and band edges in the primitive cell, in our DFT code (170 atoms): 17 s on one H200.", "HISS in our DFT code: both charges' relaxations, the points of both curves, and the searches for lower electronic states (170 atoms): 242 s on one H100.", "HISS relaxation of the perfect supercell, and band edges in the primitive cell, in our DFT code (170 atoms): 51 s on one H200.", "r²SCAN in our DFT code: both charges' relaxations, the points of both curves, and the searches for lower electronic states (170 atoms): 1,090 s on 32 vCPUs (AMD EPYC 9755).", "r²SCAN relaxation of the perfect supercell, and band edges in the primitive cell, in our DFT code (170 atoms): 20 s on 32 vCPUs (AMD EPYC)."]}